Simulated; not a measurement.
{"material": "A free film of polar orthorhombic (Pca2₁) HfO2 with (100) faces, 6 layers of cations thick, in a 1×2 cell, at its crystal's own lattice, bare", "series": ["A free film of polar orthorhombic (Pca2₁) HfO2 with (100) faces, 6 layers of cations thick, at its crystal's own lattice, bare. What changes is the cell, in which a larger one allows more reconstructions.", "A free film of a compound in the phase polar orthorhombic (Pca2₁) with (100) faces, 6 layers of cations thick, in a 1×2 cell, at its crystal's own lattice, bare. What changes is the compound."], "method": "Plane-wave PAW DFT in VASP 6.6.1, with static nuclei and a 600 eV cutoff, on a neutral periodic film of Hf24O48 with 14 Å of vacuum and a dipole correction. It was cut from the crystal's r²SCAN+rVV10 structure (indexed on a cell of 5.225, 5.015 and 5.038 Å at 90.0°, 90.0° and 90.0°), with a face of 5.015 × 10.076 Å at 90.0°. Energies are on a 2×1 k-mesh that is shifted off Γ. Levels are on a 2×1 one with Γ, which can miss a band's edge, and so are HSE06's energies, as differences from r²SCAN+rVV10's. One-shot HSE06 is HSE06's energy and levels on r²SCAN+rVV10's orbitals, without self-consistency. There is no vibrational energy, substrate or electrode. The learned potential PET-MAD, with an electrostatic term of ours, relaxed 696 arrangements of a face on 2 cuts of the crystal, with the inside held, and then 47 whole films. With its steps, r²SCAN+rVV10 relaxed 3 structures, and this is the lowest that keeps the phase. The others ended +0.15 and +0.15 eV from it. No larger cell was searched, and no other phase unless the film fell into it. Every atom was free, with no symmetry. The other functionals' values are single points on that structure and on its crystal's. By our own marks, a film keeps its phase if at most a twentieth of its middle layers' bonds break, as few are new, and as vectors they lie within 0.35 Å of the crystal's on average. A bond that moves by over 1.2 Å counts as broken.", "known_errors": ["r²SCAN+rVV10's bare surface energies, as means over Wulff shapes, against 17 measured on oxides, nearly all by calorimetry on powders: 28% off on average (our mark is 25%), and 7 are too large in size; the changes between them are 79% off (mark 50%), and 37 of 49 go the right way. This missed our marks. The measurements disagree too: monoclinic ZrO2 has 3.45 J/m² by its heat of solution (Radha et al., 2009), and 1.93 by that of adsorbing water (Drazin and Castro, 2015).", "r²SCAN+rVV10's shifts of the outer atoms, against 18 from diffraction on TiO2, Al2O3, MgO and ZnO: 64% off on average (our mark is 40%), and 12 are too large in size; 16 of 18 have the right sign. This missed our marks.", "The crystals' ionisation energies in HSE06, one-shot or self-consistent, against 9 from photoemission on oxides and GaN: 7% off on average (our mark is 10%), and 3 are too large in size; the changes between them are 71% off (mark 50%), and 24 of 27 go the right way. This missed our marks.", "A search with twice the effort, from another seed, found a lower form, by over 0.02 J/m², in 0 of 40 bare films that keep their phase. The largest gain was 0.00 J/m², or 0% of their mean surface energy.", "The records give the forms so found, but a film with no such start may have missed as much.", "In PBEsol, Quantum ESPRESSO's energies for each area differ from VASP's by 1.1% on average, in 82 of our bare films.", "On average over the 348 of our bare HfO2 films that had both, one-shot HSE06 differs from self-consistent HSE06 by 0.3% in the energy for each area, +0.05 eV (+0.6%) in the ionisation energy and +0.13 eV (+2.5%) in the gap.", "Another code, our DFT code, with its own PAW files, puts the polar, antipolar and tetragonal crystals' r²SCAN+rVV10 energies over the monoclinic's within 2.1 meV per cation of VASP's, and within 3.5%."], "doubts": ["Some of these results are doubtful; see the notes after them."], "thickness_at_the_crystal's_density_nm": 1.57, "r²SCAN+rVV10_phase": "Of the 84 bonds that its middle has as cut, it has broken 0, and it has made 0 new. As vectors they lie 0.10 Å from the crystal's. The coordination there is 6.6. So it keeps its phase.", "energies": {"about": "The film's energy over that of its crystal, for the area of its two faces, so it's their mean.", "surface_energy_J_per_m2": {"r²SCAN+rVV10": 1.987, "r²SCAN": 1.702, "PBEsol": 1.633, "LDA": 1.911, "one-shot HSE06": 1.532, "HSE06": 1.526, "spread_as_percent_of_the_main_value": 23}, "the_compound's_usual_phase": "monoclinic (P2₁/c)", "the_film's_energy_over_that_phase's_crystal_meV_per_cation": {"r²SCAN+rVV10": 566.9, "r²SCAN": 509.0, "PBEsol": 489.1, "LDA": 550.8, "one-shot HSE06": 474.6, "HSE06": 473.5}, "its_own_crystal's_part_of_that_meV_per_cation": {"r²SCAN+rVV10": 44.8, "r²SCAN": 61.7, "PBEsol": 60.0, "LDA": 48.6, "one-shot HSE06": 71.9, "HSE06": 72.4}}, "r²SCAN+rVV10_stress": {"about": "The film's stress beyond its crystal's, as the mean of its two faces. It's positive where a face would shrink, and x is along the cell's first axis.", "surface_stress_N_per_m": {"xx": 1.31, "yy": 1.12, "xy": -5.84}}, "r²SCAN+rVV10_polarisation": {"cations'_mean_shift_against_the_anions_along_x_y_and_the_normal_A": {"in_the_crystal": [0.0, -0.287, 0.0], "in_the_film's_middle": [0.007, -0.251, 0.0]}, "about_that_shift": "The film's is the crystal's, plus the mean change in each middle cation's offset from the centre of the 8 anions that are its nearest in the unstrained crystal.", "that_shift_in_the_middle_along_the_crystal's_as_percent_of_it": 87}, "levels_eV": {"the_top's_vacuum_over_the_bottom's": {"r²SCAN+rVV10": 0.0, "r²SCAN": 0.0, "PBEsol": 0.0, "LDA": 0.0, "HSE06": 0.0}, "about_the_edges": "Against the vacuum beside each face. The film's own edges are its last filled and first empty levels, wherever in the film they lie. The crystal's edges are those of the bulk, placed by the mean potential at the middle layers' cations, so they leave out surface states and confinement.", "the_film's_own_edges": {"r²SCAN+rVV10": {"top": {"ionisation_energy": 7.66, "electron_affinity": 3.38}, "bottom": {"ionisation_energy": 7.66, "electron_affinity": 3.38}, "gap": 4.29}, "one-shot HSE06": {"top": {"ionisation_energy": 8.44, "electron_affinity": 2.91}, "bottom": {"ionisation_energy": 8.43, "electron_affinity": 2.9}, "gap": 5.53}, "HSE06": {"top": {"ionisation_energy": 8.39, "electron_affinity": 2.98}, "bottom": {"ionisation_energy": 8.39, "electron_affinity": 2.97}, "gap": 5.41}}, "the_crystal's_edges": {"r²SCAN+rVV10": {"top": {"ionisation_energy": 8.03, "electron_affinity": 3.04}, "bottom": {"ionisation_energy": 8.03, "electron_affinity": 3.04}, "gap": 4.99}, "one-shot HSE06": {"top": {"ionisation_energy": 8.79, "electron_affinity": 2.55}, "bottom": {"ionisation_energy": 8.78, "electron_affinity": 2.54}, "gap": 6.24}, "HSE06": {"top": {"ionisation_energy": 8.78, "electron_affinity": 2.63}, "bottom": {"ionisation_energy": 8.78, "electron_affinity": 2.63}, "gap": 6.15}}}, "r²SCAN+rVV10_structure": {"about": "Coordinations are Hoppe's effective ones, with their weighted bond lengths. An anion's charge is Bader's, with its hydrogens'. A face's anions are those down to 1.2 Å under its outer layer of cations.", "space_group_within_0.05_A": "Pc", "its_cut_leaves_two_like_faces": true, "the_crystal": {"coordination": 6.8, "bond_A": 2.131, "bader_charge_e": 2.66, "anions": ["8 O on 3 cations at 2.10 Å, -1.32 e", "8 O on 4 cations at 2.17 Å, -1.34 e"]}, "layers_of_cations_from_the_top": {"coordination": [4.9, 6.2, 6.6, 6.6, 6.2, 4.9], "bond_A": [2.046, 2.109, 2.122, 2.122, 2.109, 2.046], "bader_charge_e": [2.58, 2.65, 2.66, 2.66, 2.65, 2.58]}, "spacings_between_them_A": [2.647, 2.635, 2.627, 2.635, 2.647], "their_changes_from_the_crystal's_percent": [1.3, 0.9, 0.6, 0.9, 1.3], "each_face's_anions_and_any_foreign_ones_inside": {"top": ["4 O on 2 cations at 2.01 Å, -1.27 e", "2 O on 3 cations at 2.07 Å, -1.30 e", "2 O on 4 cations at 2.22 Å, -1.34 e"], "bottom": ["4 O on 2 cations at 2.01 Å, -1.27 e", "2 O on 3 cations at 2.07 Å, -1.30 e", "2 O on 4 cations at 2.22 Å, -1.34 e"]}, "cell_A": [[5.015, 0.0, 0.0], [0.0, 10.076, 0.0], [0.0, 0.0, 29.2]], "fractional_positions": {"O": "0.4980 0.4987 0.7610; 0.4980 0.9987 0.7610; 0.0093 0.7660 0.7544; 0.0093 0.2660 0.7543; 0.9592 0.5367 0.6990; 0.9592 0.0367 0.6990; 0.4826 0.7512 0.6910; 0.4826 0.2512 0.6909; 0.4786 0.5027 0.6724; 0.4786 0.0027 0.6724; 0.9523 0.7948 0.6612; 0.9523 0.2948 0.6612; 0.0648 0.5514 0.6095; 0.0648 0.0514 0.6095; 0.5352 0.7533 0.5964; 0.5352 0.2533 0.5964; 0.5379 0.5041 0.5844; 0.5379 0.0041 0.5844; 0.0664 0.8038 0.5699; 0.0664 0.3038 0.5699; 0.9384 0.0549 0.5201; 0.9384 0.5549 0.5201; 0.4679 0.7543 0.5050; 0.4679 0.2543 0.5050; 0.4679 0.0043 0.4950; 0.4679 0.5043 0.4950; 0.9383 0.8050 0.4799; 0.9383 0.3050 0.4799; 0.0660 0.0540 0.4301; 0.0660 0.5540 0.4301; 0.5375 0.7542 0.4156; 0.5375 0.2542 0.4156; 0.5346 0.5036 0.4036; 0.5346 0.0036 0.4036; 0.0642 0.3018 0.3904; 0.0642 0.8018 0.3904; 0.9511 0.0454 0.3388; 0.9511 0.5454 0.3388; 0.4774 0.2534 0.3276; 0.4774 0.7534 0.3276; 0.4811 0.5019 0.3091; 0.4811 0.0019 0.3091; 0.9577 0.2874 0.3009; 0.9577 0.7874 0.3009; 0.0076 0.5166 0.2457; 0.0076 0.0166 0.2457; 0.4963 0.2493 0.2390; 0.4963 0.7493 0.2390", "Hf": "0.2615 0.6256 0.7290; 0.2615 0.1256 0.7290; 0.7449 0.8825 0.7228; 0.7449 0.3825 0.7228; 0.7409 0.6282 0.6405; 0.7409 0.1282 0.6405; 0.2651 0.8800 0.6299; 0.2651 0.3800 0.6299; 0.2690 0.6286 0.5505; 0.2690 0.1286 0.5505; 0.7381 0.8794 0.5395; 0.7381 0.3794 0.5395; 0.7377 0.1295 0.4605; 0.7377 0.6295 0.4605; 0.2687 0.3788 0.4495; 0.2687 0.8788 0.4495; 0.2646 0.1303 0.3701; 0.2646 0.6303 0.3701; 0.7403 0.8786 0.3595; 0.7403 0.3786 0.3595; 0.7434 0.6332 0.2772; 0.7434 0.1332 0.2772; 0.2601 0.3763 0.2710; 0.2601 0.8763 0.2710"}}, "notes_on_the_results": {"doubts": ["It isn't the lowest form, as in the face's smallest cell a film that we count as having left this phase lies 0.06 J/m² lower in r²SCAN+rVV10."]}, "run_times": ["a crystal's r²SCAN+rVV10 relaxation in VASP, with steps from PET-MAD (12 atoms): 430 s on 8 vCPUs (AMD EPYC).", "a search of the faces with the learned potential PET-MAD, 5 runs (36 to 72 atoms): 100 to 461 s each on 16 vCPUs (AMD EPYC, Intel Xeon).", "a film's r²SCAN+rVV10 relaxation in VASP, with steps from PET-MAD, 5 runs (36 to 72 atoms): 567 to 1,620 s each on 16 vCPUs (AMD EPYC).", "relaxations with the learned potential PET-MAD, 3 runs (36 to 72 atoms): 31 to 57 s each on 8 vCPUs (AMD EPYC, Intel Xeon).", "a film's single points in VASP, in r²SCAN+rVV10, r²SCAN, PBEsol and the LDA, with Bader's charges by critic2 (72 atoms): 1,382 s on 16 vCPUs (AMD EPYC).", "a film's one-shot HSE06 single point in VASP, after one in r²SCAN+rVV10 (72 atoms): 1,707 s on 16 vCPUs (AMD EPYC).", "a film's HSE06 single point in VASP, after one in r²SCAN+rVV10 (72 atoms): 3,466 s on 32 vCPUs (Intel Xeon).", "a crystal's single points in VASP, in r²SCAN+rVV10, r²SCAN, PBEsol and the LDA, with Bader's charges by critic2, 2 runs (12 to 24 atoms): 257 to 468 s each on 8 vCPUs (AMD EPYC).", "a crystal's one-shot HSE06 single point in VASP, after one in r²SCAN+rVV10, 3 runs (12 to 24 atoms): 124 to 284 s each on 8 vCPUs (AMD EPYC).", "a crystal's HSE06 single point in VASP, after one in r²SCAN+rVV10, 3 runs (12 to 24 atoms): 583 to 708 s each on 32 vCPUs (AMD EPYC).", "a crystal's r²SCAN+rVV10 relaxation in VASP, with steps from PET-MAD (12 atoms): 473 s on 16 vCPUs (AMD EPYC).", "a crystal's single points in VASP, in r²SCAN+rVV10, r²SCAN, PBEsol and the LDA, with Bader's charges by critic2 (12 atoms): 176 s on 16 vCPUs (AMD EPYC)."]}